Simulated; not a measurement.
{"formula": "GdMnGe2O7", "space_group": "Cmme", "property": "altermagnetism and spin splitting", "method": {"name": "r²SCAN+U (U = 1.7 eV on Mn)", "program": "dft", "known_error": "Its classing of a given order agreed with a second analysis for all 137 antiferromagnets in our tests, and r²SCAN overstated the largest splitting by 40% in the one metal that we set against photoemission (Yang et al., arXiv:2405.12575)."}, "notes": ["These values belong to the calculated collinear order, which may well not be the real one, and another order would have others.", "A mean splitting is over a k-mesh with points where symmetry allows no splitting, which in our tests made it typically 5% too low, and can hide most of a small one.", "The remaining notes are on the crystal's structure and ground state.", "In our tests on oxides, the gap in r²SCAN with a U missed measured ones by 0.5 eV on average, and was about as often too wide as too narrow.", "r²SCAN+U can choose the wrong magnetic order, or give one to a crystal that really has none."], "caution": "The crystal's structure or ground state is in some doubt; see the notes after the results.", "values": {"is_altermagnet": true, "largest_spin_moment_within_a_sphere_μB": 6.89, "wave_type": "d", "mean_splitting_in_the_top_1_eV_of_filled_states_eV": 0.031, "mean_splitting_in_the_bottom_1_eV_of_empty_states_eV": 0.017, "largest_splitting_in_those_filled_states_eV": 0.26, "is_clearly_below_other_sorts_of_order": false, "best_other_order_less_best_altermagnet_meV_per_magnetic_atom": null}, "structure": {"cell": {"a": 7.867, "b": 13.531, "c": 4.751}, "sites": [["Gd", "4a", 0.25, 0, 0], ["Mn", "4e", 0.25, 0.25, 0], ["Ge", "8m", 0, 0.137, 0.4802], ["O", "4g", 0, 0.25, 0.685], ["O", "8m", 0, 0.0468, 0.7391], ["O", "16o", 0.1726, 0.1459, 0.2421]], "relaxed_in": "r²SCAN+U (U = 1.7 eV on Mn)", "starting_structure": "a calculated one from the Materials Project"}, "ground_state": {"method": "r²SCAN+U", "program": "dft", "energy_above_hull_meV_per_atom": 0, "magnetic_order": "antiferromagnetic", "kind_of_order_is_decided_in_this_method": false}, "notes_on_the_results": {"notes": ["In the calculated order, Mn spins are opposed in all of the Mn–Mn pairs at 3.93 Å and in none at 4.75 Å. In the calculated order, Gd spins are opposed in all of the Gd–Gd pairs at 3.93 Å and in none at 4.75 Å. The real crystal's pattern can be another.", "It is an altermagnet, of d-wave type. No translation or inversion takes one spin's atoms to the other's, but a mirror does. So the two spins' bands are split, with a sign that changes across two surfaces through Γ. Of the orders that were searched, the best that isn't an altermagnet came out no higher than it. That compares the best order of each sort on the structure and k-points of the search's rougher runs, and so leaves out what each gains by relaxing. An order that alternates from cell to cell is no altermagnet. For each of the 5 distinct ways to double the cell, the one that is most like this order was also run, with no atom moved from this order's own relaxed structure. The lowest of those, which alternates across the (001) planes, lies 1.1 meV per Gd or Mn atom higher.", "The splittings leave out spin–orbit coupling, and are between each band and the same band of the other spin at its k-point. The largest splitting found in the top 1 eV of the filled states is 0.26 eV, between −1.07 and −0.81 eV from the valence top, at a point near k = (0.37, 0.75, 0.36). Bands are paired in order of energy, which understates a splitting where they cross. Here k is in the reciprocal axes of the conventional cell.", "The remaining notes are on the crystal's structure and ground state.", "The magnetic order is undecided, since the lowest states are too close to rank with confidence."]}, "run_times": {"this_property": ["r²SCAN+U single point, 6 runs (spin-polarised): from 23 s (22 atoms, 96 k-points) to 75 s (44 atoms, 48 k-points) on 16 vCPUs (AMD EPYC), summing to 4.4 min."]}}